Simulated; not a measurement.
{"formula": "WAl2", "space_group": "Cmcm", "property": "orbital make-up of the electronic states", "method": {"name": "r²SCAN, with Löwdin's projections of the states", "program": "our DFT code", "known_error": "In our tests on 61 crystals, our DFT code and VASP agreed within 0.05 eV on a centre and 1 point on a share nine times in ten, but another choice of orbitals often changes a share by 10 to 60% of itself, and typically moves a centre by 0.1 eV, or by 0.3 for an early metal's d and 0.7 for a metal's p."}, "notes": ["Our DFT code projects the states on free atoms' orbitals, made orthogonal by Löwdin's method, and our own script averages over energy, so counts and shares are approximate.", "A shell's centre is the mean energy of the middle 80% of its filled states, over all its element's atoms, and its marks are the means around their 10% and 90% points. Its count includes its share of the bonds, so a formally empty shell has one too.", "Energies are from the Fermi level, and states are counted down to −17 eV. A shell may have gaps between its marks, so its centre is a mean and needn't be a level. Weight in a distant band can pull a mark far out, and the centre too.", "Densities of states are of both spins, and are converged to about 5%, except beside narrow peaks and in dips. Those at the Fermi level are averaged over about 0.1 eV, so beside a steep edge they take in its tail.", "The rest of the states lies in shells that aren't named, such as most elements' outer s, or in no orbital, as between the atoms. Most metals' empty p shells aren't projected on, so their neighbours' counts and shares take in part of that weight.", "These states are calculated without spin–orbit coupling, which would split W 5d."], "structure": {"cell": {"a": 3.706, "b": 13.195, "c": 3.681}, "sites": [["W", "4c", 0, 0.0957, 0.25], ["Al", "4c", 0, 0.43, 0.25], ["Al", "4c", 0, 0.7479, 0.25]], "relaxed_in": "r²SCAN", "starting_structure": "a calculated one from the Alexandria database"}, "values": {"filled_shells": {"W 5d": {"electrons_per_atom": 5.4, "centre_eV": -2.43, "lower_mark_eV": -5.3, "upper_mark_eV": -0.7}, "Al 3p": {"electrons_per_atom": 2.1, "centre_eV": -4.05, "lower_mark_eV": -8.2, "upper_mark_eV": -1.4}}, "states_at_the_fermi_level_per_eV_per_atom": 0.25, "mean_states_per_eV_per_atom_in_ranges_from_the_fermi_level": {"−1.5 to 0 eV": 0.47, "−0.3 to 0 eV": 0.26, "0 to 0.3 eV": 0.2, "0 to 1.5 eV": 0.4}, "shares_at_the_fermi_level_percent": {"W 5d": 80, "Al 3p": 15, "the rest": 4}, "states_at_the_fermi_level_per_eV_per_atom_of_its_element": {"W 5d": 0.61, "Al 3p": 0.058}}, "ground_state": {"method": "r²SCAN", "program": "our DFT code", "energy_above_hull_meV_per_atom": 53, "magnetic_order": "none"}, "notes_on_the_results": {"notes": ["Within 1.5 eV of the Fermi level the density of states, per eV and atom and averaged over about 0.1 eV, is highest (1.04) at the lower end of that range. Within 1.5 eV of the Fermi level it is lowest (0.15) at +0.35 eV."]}, "run_times": {"this_property": ["Our DFT code, r²SCAN single point with density of states (6 atoms, 10×10×10 k-mesh, 18×18×18 k-mesh for the density of states): 18 s on 16 vCPUs (Intel Xeon)."]}}